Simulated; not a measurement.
{"formula": "Sr7GeN6", "space_group": "Pbcn", "property": "surface energy and band edges", "of": {"face": "(1 0 0)", "termination": "Sr, with Sr at 0.81 Å and N at 1.49 Å beneath it as cut"}, "method": {"name": "r²SCAN on a slab, with HSE06 for the band edges that are marked so", "program": "dft", "known_error": "In our tests on ten faces, ionisation energies were on average 0.4 eV off in HSE06 and 0.8 in r²SCAN, and up to 1.1 and 1.7 too low (MgO), and seven faces' affinities 0.3 and 0.4 eV off on average, and up to 0.9 and 1.2; the surface energy is untested."}, "notes": ["The band edges are the crystal's own, and leave out the face's states in the gap.", "The cut isn't flat, but goes round some atoms.", "The cut breaks 22.0 Sr–N (2.64 to 3.17 Å) bonds per nm², for the two new faces together.", "The slab is bare and stoichiometric. A learned potential (PET-OMat) chose its cut and starting positions, from which r²SCAN relaxed it, with its middle held. A reconstruction may have been missed.", "The remaining notes are on the crystal's structure and ground state.", "The gap in r²SCAN is typically 20 to 30% too narrow, by our tests."], "caution": "Some of these results are doubtful; see the notes after them.", "structure": {"cell": {"a": 11.555, "b": 6.565, "c": 13.832}, "sites": [["Sr", "4c", 0, 0.0624, 0.25], ["Sr", "8d", 0.0383, 0.2367, 0.5211], ["Sr", "8d", 0.205, 0.3914, 0.1228], ["Sr", "8d", 0.2253, 0.3555, 0.8741], ["Ge", "4c", 0, 0.5725, 0.25], ["N", "8d", 0.0448, 0.4043, 0.3559], ["N", "8d", 0.1264, 0.2572, 0.7091], ["N", "8d", 0.1661, 0.0945, 0.9975]], "relaxed_in": "r²SCAN", "starting_structure": "a measured one from the Crystallography Open Database", "slab": {"atoms": 112, "thickness_A": 23.1, "surface_cell": {"a": 6.57, "b": 13.83, "gamma": 90.0}}}, "values": {"surface_energy_J_per_m2": 0.87, "ionisation_energy_eV": 1.89, "electron_affinity_eV": 0.26, "ionisation_energy_hse06_eV": 2.09, "electron_affinity_hse06_eV": -0.07, "gap_at_face_eV": 0.6, "empty_surface_states_below_conduction_bottom_eV": 1.03, "tensile_surface_stress_averaged_over_directions_N_per_m": 0.9, "outer_atoms_move_out_from_slab_middle_A": {"Sr": -1.41}}, "ground_state": {"method": "r²SCAN", "program": "dft", "energy_above_hull_meV_per_atom": 0, "magnetic_order": "none"}, "notes_on_the_results": {"notes": ["Relaxing moves Sr atoms by up to 2.3 Å, so the values are of a face that has rearranged, and may no longer end as it was cut.", "The lowest of the face's empty states lies only 1.29 eV under the vacuum level, and so may reach well outside the face.", "The gap at the face isn't converged with thickness: a thinner slab's is at most 0.24 eV.", "The surface stress isn't converged with thickness: a thinner slab gives 1.4 N/m.", "Another cut of this face gives 0.9 J/m²."]}, "run_times": {"this_property": ["The learned potential PET-OMat, first guess at the structure, which DFT may not use (56 atoms): 8 s on 4 vCPUs (Intel Xeon).", "The learned potential PET-OMat, screening and relaxations of candidate slabs, 5 runs: from 2.7 min (at most 128 atoms, 1 face) to 11 min (at most 128 atoms, 9 faces) on 16 vCPUs (AMD EPYC), summing to 28 min.", "r²SCAN relaxation in a fixed cell (56 atoms, 6 k-points, cell with vacuum, 6 steps): 82 s on 4 vCPUs (AMD EPYC).", "r²SCAN relaxation in a fixed cell, 10 runs (cell with vacuum): from 48 s (112 atoms, 3 k-points, 7 steps) to 11 min (280 atoms, 4 k-points, 7 steps) on 16 vCPUs, summing to 39 min.", "r²SCAN relaxation in a fixed cell (168 atoms, 2 k-points, cell with vacuum, 11 steps): 11 s on one H100 GPU.", "r²SCAN single point, 4 runs (56 atoms): from 57 s (40 k-points) to 99 s (15 k-points, cell with vacuum) on 4 vCPUs, summing to 5.3 min.", "r²SCAN single point, 19 runs: from 19 s (56 atoms, 6 k-points, cell with vacuum) to 11 min (280 atoms, 6 k-points, cell with vacuum) on 16 vCPUs, summing to 54 min.", "r²SCAN single point, 2 runs: 7 s (168 atoms, 6 k-points, cell with vacuum) and 9 s (56 atoms, 225 k-points) on one H100 GPU.", "r²SCAN single point with band energies, 5 runs (cell with vacuum): from 4.1 min (112 atoms, 15 k-points, bands at 14 k-points) to 14 min (280 atoms, 6 k-points, bands at 10 k-points) on 16 vCPUs (AMD EPYC), summing to 37 min.", "r²SCAN single point with band energies (56 atoms, 8 k-points, bands at 1 k-point): 38 s on 4 vCPUs (AMD EPYC).", "HSE06 single point with band energies (56 atoms, 6 k-points, bands at 1 k-point): 34 s on 32 vCPUs (AMD EPYC).", "HSE06 single point, 4 runs (cell with vacuum): from 2.6 min (56 atoms, 6 k-points) to 13 min (168 atoms, 2 k-points) on 16 vCPUs (AMD EPYC), summing to 23 min.", "Together these used 49 vCPU-hours and 27 s of an H100.", "These runs were for 8 cuts of its faces together."]}}